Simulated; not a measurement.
{"formula": "MnIn2SeS3", "space_group": "P1", "property": "Bader charges", "method": {"name": "r²SCAN+rVV10, with Bader's analysis of the density", "program": "our DFT code", "known_error": "In our tests on over 100 crystals, our DFT code's and VASP's mean charges of an element differed by 0.01 e in the median, and by about 0.3 e at most, in perchlorates, where our DFT code's match a calculation with all the electrons."}, "notes": ["A Bader charge is not an oxidation state: in a salt it's usually smaller, and in an alloy it also counts how the atoms share the space.", "Our own script averages the atoms' charges, and gives any maximum of the density on a bond between two like atoms of a non-metal or metalloid to those atoms.", "The remaining notes are on the crystal's structure and ground state.", "Without a U, the gap in r²SCAN+rVV10 of a compound with moments on an open d shell can be several times too narrow.", "r²SCAN+rVV10 can choose the wrong magnetic order, or give one to a crystal that really has none."], "values": {"mean_charges_e": {"Mn": 1.19, "In": 1.28, "Se": -0.82, "S": -0.97}, "mean_basin_volumes_Å3": {"Mn": 14.5, "In": 19.2, "Se": 33.3, "S": 30.3}}, "structure": {"cell": {"a": 5.595, "b": 5.634, "c": 6.836, "alpha": 113.71, "beta": 113.7, "gamma": 90.39}, "sites": [["Mn", "1a", 0, 0, 0], ["In", "1a", 0.2358, 0.7473, 0.4897], ["In", "1a", 0.4888, 0.5038, 0.9924], ["Se", "1a", 0.6385, 0.1366, 0.7183], ["S", "1a", 0.0934, 0.6168, 0.7373], ["S", "1a", 0.3769, 0.3648, 0.2511], ["S", "1a", 0.8595, 0.8963, 0.2511]], "relaxed_in": "r²SCAN+rVV10", "starting_structure": "a calculated one from the Open Quantum Materials Database"}, "ground_state": {"method": "r²SCAN+rVV10", "program": "our DFT code", "energy_above_hull_meV_per_atom": 48, "magnetic_order": "antiferromagnetic"}, "run_times": {"this_property": ["Our DFT code, r²SCAN+rVV10 single point with Bader charges (14 atoms, 144 k-points, spin-polarised): 61 s on 16 vCPUs (AMD EPYC)."]}}